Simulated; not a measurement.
{"formula": "PbBi2S4", "space_group": "Pnma", "property": "spin–orbit splittings at the band edges", "method": {"name": "r²SCAN with spin–orbit coupling", "program": "dft", "known_error": "In our tests on 11 semiconductors with no atom heavier than tellurium, r²SCAN's split-off energies were typically 5% under the measured ones (in Carrier and Wei, arXiv:cond-mat/0403409), while its gaps are usually too narrow, and its spin splittings have had only one test against measurement (Sakano et al., arXiv:1205.3005)."}, "notes": ["The bands, and so the gap, were made self-consistent with spin–orbit coupling, with no atom moved.", "The crystal has an inversion, which with time reversal keeps every level twofold, so no band's spins are split.", "Coordinates of k are in the reciprocal axes of the conventional cell.", "The remaining notes are on the crystal's structure and ground state.", "The ground state's band edges weren't searched for again with spin–orbit coupling, so its gap with that may be too wide. The ground state's two gaps alone don't show whether spin–orbit coupling has inverted the bands.", "Without spin–orbit coupling, the gap in r²SCAN+rVV10 of a compound of Pb, Bi or Po can be far wider than the real one, as it is in PbTe and Bi₂Te₃.", "With spin–orbit coupling a gap in r²SCAN+rVV10 is usually too narrow, unless the bands are inverted, so it needn't be nearer the real one than the gap without."], "caution": "Some of these results are doubtful; see the notes after them.", "structure": {"cell": {"a": 11.846, "b": 4.062, "c": 14.552}, "sites": [["Pb", "4c", 0.2426, 0.25, 0.1532], ["Bi", "4c", 0.0699, 0.25, 0.8924], ["Bi", "4c", 0.0943, 0.25, 0.3978], ["S", "4c", 0.0146, 0.25, 0.2139], ["S", "4c", 0.0587, 0.25, 0.5904], ["S", "4c", 0.2653, 0.25, 0.8006], ["S", "4c", 0.3433, 0.25, 0.5148]], "relaxed_in": "r²SCAN+rVV10", "starting_structure": "a measured one from the Crystallography Open Database"}, "values": {"r²SCAN_gap_without_the_coupling_eV": 1.26, "r²SCAN_gap_with_the_coupling_eV": 0.82, "valence_top_at": "near k = (0.06, 0.49, 0.01)", "conduction_bottom_at": "near k = (0.42, 0, 0)", "valence_spin_splitting_meV": 0, "valence_spin_splitting_coefficient_α_eV_Å": 0, "conduction_spin_splitting_meV": 0, "conduction_spin_splitting_coefficient_α_eV_Å": 0}, "ground_state": {"method": "r²SCAN+rVV10", "program": "dft", "energy_above_hull_meV_per_atom": 0, "magnetic_order": "none"}, "notes_on_the_results": {"notes": ["In so narrow a gap the coupling may have inverted the bands, which this calculation doesn't check.", "Without the coupling, neither edge is a threefold level that lies clear of the other bands, so no split-off energy is given.", "The remaining notes are on the crystal's structure and ground state.", "An estimate puts this formula's other structure higher. It rests on a stored DFT result in the DFT code's r²SCAN, shifted by a fit to the scale of the DFT code's r²SCAN+rVV10. Only the shift depends on a structure that a learned potential relaxed."]}, "run_times": {"this_property": ["r²SCAN single point (28 atoms, 12 k-points): 19 s on 4 vCPUs (AMD EPYC).", "r²SCAN single point (28 atoms, 56 k-points): 13 s on 16 vCPUs (AMD EPYC).", "r²SCAN single point with band energies, 3 runs (28 atoms, 12 k-points): from 14 s (bands at 23 k-points) to 23 s (bands at 46 k-points) on 16 vCPUs (AMD EPYC), summing to 52 s.", "r²SCAN+SOC single point with band energies (28 atoms, 12 k-points, with a search for the band edges over many further k-points): 43 s on 16 vCPUs (AMD EPYC).", "Together these used 30 vCPU-minutes."]}}